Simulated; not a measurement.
{"fragment": "IrF2", "formula": "IrF2", "face": "Ir(111)", "about": "Part of a network of reactions for the thermal atomic layer deposition of Ir on itself. The slab was cut from the crystal at rev-vdW-DF2's lattice (a = 3.859 Å), and is 11.1 Å thick, with its lowest 67% of atoms held. In rev-vdW-DF2's tests of this slab with Cl, CO and an adatom, a finer k-mesh than the energies' moved an energy of adsorption by up to 0.02 eV (1.0%), a wider cell (where the site was the same) by 0.05 eV (2.3%), and more held layers by 0.06 eV (2.9%), where the percentages are of those energies' mean size.", "method": "Plane-wave PAW DFT. rev-vdW-DF2 made the structures and vibrations, from starts that learned potentials proposed, and r²SCAN+rVV10, optB88-vdW and RPBE are single points on those structures. optB88-vdW is close kin to rev-vdW-DF2, so their agreement shows little, and RPBE has no dispersion, so it binds large fragments too weakly. A star marks what is adsorbed. Each fragment is alone in its cell on a clean face, where a film that grows is crowded and rough. Energies are electronic, with no zero-point energy unless they say so. The slab is Ir96, with its lowest 64 atoms held, in a cell of 1.03 nm² by 27.5 Å, with a dipole correction. Its k-mesh is 2×2 shifted for structures and 3×3 shifted for energies, which are extrapolated from a Gaussian smearing of 0.2 eV. Each energy had a search for lower electronic states. rev-vdW-DF2's also tested for a magnet, and the other methods have spin only where it found one. Free molecules and solids were relaxed in rev-vdW-DF2 too, in cells and meshes of their own, and each method has one cutoff for them and the slab. Atoms count as bonded within 1.22 times the sum of their covalent radii plus 0.1 Å, and hollows of different stacking aren't told apart. Wavenumbers are with the slab held still, so by the reduced mass the stretch of a bond to one of its atoms is too low, by up to about half where that atom is much the lighter.", "search": "The learned potential PET-MAD relaxed 48 starts, which were made by docking it at random sites. It then tried 32 changes to the lowest. Another learned potential relaxed 48 more starts. DFT relaxed 4 of the proposed structures.", "known_errors": ["Against 9 binding energies of H, O and small molecules on Ru, Rh and Ir, derived from measurements, the mean absolute error was 0.33 eV (29% of the mean size) in rev-vdW-DF2, 0.49 (43%) in r²SCAN+rVV10, 0.33 (29%) in optB88-vdW and 0.29 (25%) in RPBE. In rev-vdW-DF2, all of them were too strong. RPBE's error is mostly that of NH₃ and two alkanes, which it binds too weakly or not at all. In rev-vdW-DF2, 7 differences between them of over 0.2 eV (0.61 on average) were 25% off, and 100% had the right sign. So rev-vdW-DF2 missed our pass mark (0.2 eV and 25%, with differences under 50% off and 85% right in sign). Trends between faces are barely tested. No measured case had a halogen, a precursor or a large ligand, or was on Mo or a compound.", "In all 26 whole reactions that were checked against tabulated enthalpies (of metal halides, carbonyls and RuO₄), all four methods put the way from the gaseous precursor to the film too far uphill, by a mean 1.6 to 1.9 eV a molecule (47% to 57% of the mean size). Their spread doesn't show this error, and how it's shared among the steps is unknown.", "A random 75 early fragments were searched again, about three times as hard and from another seed. In rev-vdW-DF2 that found a state over 0.1 eV lower (3% of a mean formation energy) in 6 of them, by at most 0.8 eV. The larger ones among them had had about 50 to 65 starts on PET-MAD, where later ones have 112."], "first_starts_that_became_something_else_on_PET-MAD": {"IrF* + F*": 26}, "formation_energy_eV": {"reaction": "Ir(solid) + 2 HF(g) → IrF2* + H2(g)", "rev-vdW-DF2": 1.28, "r²SCAN+rVV10": 1.19, "optB88-vdW": 1.08, "RPBE": 1.45, "range": "0.37 eV, 30% of their mean size (0.20 eV without RPBE)", "signs": "agree"}, "in_rev-vdW-DF2": {"bonded": "Ir to 3 Ir", "bonds_to_the_slab_Å": {"Ir1–Ir(s)": [2.42, 2.43, 2.6]}, "own_bonds_Å": {"Ir1–F2": 1.92, "Ir1–F3": 1.92}, "bader_charge_e": -0.25, "bader_charges_e": {"Ir1": 0.81, "F2": -0.53, "F3": -0.53}, "work_function_eV": {"clean": 5.75, "with_it": 6.67}, "d_band_centre_of_the_bonded_atoms_when_clean_eV": -2.13, "largest_move_of_a_slab_atom_Å": 0.13, "wavenumbers_cm-1": "43 51 72 81 129 154 237 535 588", "poses_and_their_eV_above_it_on_the_structures_mesh": [["Ir to 3 Ir", 0.0], ["Ir to 3 Ir; F to 1 Ir", 0.32], ["Ir to 2 Ir; F to 1 Ir (×2)", 0.43]], "structure_Å": "Ir1 0.00 0.00 1.90; F2 0.05 1.35 3.26; F3 -0.06 -1.17 3.42; Ir(s) -1.46 -0.64 0.07; Ir(s) 1.45 -0.64 0.07; Ir(s) -0.01 1.84 0.06"}, "run_times": ["a search for a fragment's poses with the learned potential PET-MAD (99 atoms): 236 s on 16 vCPUs (AMD EPYC).", "relaxations with a learned potential, and not DFT (99 atoms): 6 s on one shared H100.", "rev-vdW-DF2 relaxation of a slab, 5 runs (96 to 99 atoms): 58 to 309 s each on 16 vCPUs (AMD EPYC).", "rev-vdW-DF2 single point on a slab, with a search for lower electronic states, 3 runs (96 to 99 atoms): 30 to 525 s each on 16 vCPUs (AMD EPYC).", "r²SCAN+rVV10 single point on a slab, with a search for lower electronic states, 2 runs (96 to 99 atoms): 189 to 206 s each on 16 vCPUs (AMD EPYC).", "optB88-vdW single point on a slab, with a search for lower electronic states, 2 runs (96 to 99 atoms): 52 to 59 s each on 16 vCPUs (AMD EPYC).", "RPBE single point on a slab, with a search for lower electronic states, 2 runs (96 to 99 atoms): 39 to 48 s each on 16 vCPUs (AMD EPYC).", "rev-vdW-DF2 force constants of an adsorbate by finite differences in the DFT code (99 atoms): 365 s on 16 vCPUs (AMD EPYC)."]}